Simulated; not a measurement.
{"formula": "La3Rh2Ge3", "space_group": "Cmcm", "property": "Bader charges", "method": {"name": "r²SCAN, with Bader's analysis of the density", "program": "our DFT code", "known_error": "In our tests on over 100 crystals, our DFT code's and VASP's mean charges of an element differed by 0.01 e in the median, and by about 0.3 e at most, in perchlorates, where our DFT code's match a calculation with all the electrons."}, "notes": ["Sites are numbered by element in the order of the structure's list, and are given only where an element's atoms differ by 0.05 e or more.", "A Bader charge is not an oxidation state: in a salt it's usually smaller, and in an alloy it also counts how the atoms share the space.", "Our own script averages the atoms' charges, and gives any maximum of the density on a bond between two like atoms of a non-metal or metalloid to those atoms.", "Electrons between the atoms, as in an electride, count as an atom's unless the density has a maximum there."], "values": {"mean_charges_e": {"La": 1.42, "Rh": -1.06, "Ge": -0.72}, "charges_of_unlike_sites_e": {"Ge1": -1.25, "Ge2": -0.45}, "mean_basin_volumes_Å3": {"La": 23.1, "Rh": 22.5, "Ge": 23.3}}, "structure": {"cell": {"a": 4.303, "b": 11.411, "c": 14.991}, "sites": [["La", "4c", 0, 0.1534, 0.25], ["La", "8f", 0, 0.4273, 0.105], ["Rh", "8f", 0, 0.2843, 0.6054], ["Ge", "4c", 0, 0.8519, 0.25], ["Ge", "8f", 0, 0.1507, 0.037]], "relaxed_in": "r²SCAN", "starting_structure": "a calculated one from the Alexandria database"}, "ground_state": {"method": "r²SCAN", "program": "our DFT code", "energy_above_hull_meV_per_atom": 61, "magnetic_order": "none"}, "run_times": {"this_property": ["Our DFT code, r²SCAN single point with Bader charges (16 atoms, 288 k-points): 18 s on 16 vCPUs (AMD EPYC)."]}}